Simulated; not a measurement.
{"formula": "LiTaO3", "space_group": "R3c", "property": "point defect", "of": {"defect": "interstitial F"}, "method": {"name": "DD-RSH-CAM supercell at one k-point, with the atoms relaxed from where r²SCAN left them after a search in PBEsol, and corrected for its size, with r²SCAN's changes of energy in a larger supercell of 190 atoms", "program": "VASP 6.6.1, with our DFT code for the band gap and the permittivities, and pydefect 0.10.1 for the correction", "known_error": "This sort of defect wasn't checked systematically, but donors' levels deeper than 0.1 eV were 0.4 eV from measured ones on average, and anion vacancies' 0.2 eV; those tests had no larger supercell and no relaxation in the hybrid. This method failed a later check on impurities of many sorts, though it would have passed without the cases in Ge. It missed 6 of 24 measured levels, and we allowed at most a fifth. With each missed one put at a band edge, it was off by 19% of the gap on average, and a guess of mid-gap by 28%. That leaves out 82 more, which it hadn't settled or hadn't been run for. Of the 17 in hosts other than Ge it missed 3, and was off by 14%, against that guess's 25%."}, "notes": ["Charges from +3 to −1 were calculated, in a supercell of 80 atoms whose images lie 10.3 Å apart. There, at one mean-value k-point, away from Γ, VASP relaxed 24 defect structures with PBEsol, and then, with r²SCAN, the best at each charge that the defect held. A relaxation stops, often at its first step in the second functional, once it is predicted to gain under 4 meV more in the first or 8 meV in the second, and that gain is counted. One that runs out of steps may have up to 50 meV left. The size correction (after Kumagai and Oba) uses a static permittivity of 33 to 39 by axis.", "The remaining notes are on the crystal's structure and ground state.", "In a wide-gap oxide of Ti, V, Nb, Ta, Mo or W, the gap in r²SCAN is typically 0 to 15% below the measured edge of absorption, by our tests.", "With spin–orbit coupling a gap in r²SCAN is usually too narrow, so it needn't be nearer the real one than the gap without."], "caution": "Some of these results are doubtful; see the notes after them.", "structure": {"cell": {"a": 5.136, "c": 13.8}, "sites": [["Li", "6a", 0, 0, 0], ["Ta", "6a", 0, 0, 0.2168], ["O", "18b", 0.0471, 0.3437, 0.2856]], "relaxed_in": "r²SCAN", "starting_structure": "a measured one from the Crystallography Open Database"}, "values": {"host_band_gap_eV": 6.68, "stable_charges": [3, 2, 1, -1], "transition_levels": [{"charges": "+3/+2", "above_valence_band_eV": 2.26, "below_conduction_band_eV": 4.43}, {"charges": "+2/+1", "above_valence_band_eV": 2.31, "below_conduction_band_eV": 4.37}, {"charges": "+1/-1", "above_valence_band_eV": 3.29, "below_conduction_band_eV": 3.39}]}, "ground_state": {"method": "r²SCAN", "program": "our DFT code", "energy_above_hull_meV_per_atom": 0, "magnetic_order": "none"}, "notes_on_the_results": {"notes": ["VASP then relaxed the perfect cell and five of the defect's structures in DD-RSH-CAM, on the same lattice. The perfect cell's atoms moved by up to 0.04 Å, which gained 0.32 eV, and the defect's structures were given the same moves beforehand. The valence-band top is the perfect cell's highest level, moved by r²SCAN's step from its k-point to the true top. The gap of 6.68 eV is DD-RSH-CAM's by our DFT code on r²SCAN's structure, plus the 0.10 eV by which relaxing widened it at the cell's k-point. These values leave out spin–orbit coupling, which narrows the ground state's gap by 0.13 eV. DD-RSH-CAM's share of exact exchange falls from 100% at short range to 22% at long range, which is the inverse of the crystal's electronic permittivity, and is half way between at 0.3 Å. Where a band edge is made of d levels whose shell isn't full, DD-RSH-CAM's gap can be far too wide: by 1 to 3 eV in the monoxides from MnO to NiO (Liu et al., 2020, J. Phys.: Condens. Matter 32, 015502). In our tests it is 0.7 eV too wide in TiO₂, whose shell is empty, and in LiCoO₂, whose cobalt has no moment, it is 6.5 eV where HSE06 gives 4.2.", "With r²SCAN, VASP also relaxed the states that are stable or nearly so in a larger supercell, of 190 atoms whose images lie 13.7 Å apart, and corrected them likewise. That changed their energies by −0.04 eV at +3, −0.05 eV at +2, −0.07 eV at +1, 0.00 eV at 0 and +0.04 eV at −1. DD-RSH-CAM wasn't run in that cell, and its energies at those charges are given the same changes.", "As the Fermi level rises through the gap, the defect's charge goes from +3 to +2, then +1, then −1. (+3/+2) lies 2.26 eV above the valence-band top and 4.43 eV below the conduction-band bottom. (+2/+1) lies 2.31 eV above the valence-band top and 4.37 eV below the conduction-band bottom. (+1/−1) lies 3.29 eV above the valence-band top and 3.39 eV below the conduction-band bottom. It takes more than one electron at once (negative U), and there the charge 0 lies 0.70 eV higher.", "Counting from the valence-band top, the study from r²SCAN's energies, in HSE06's gap of 5.4 eV, has (+3/+2) at 1.32 eV; (+2/+1) at 1.41 eV; (+1/−1) at 2.33 eV. That puts (+3/+2) 4.07 eV, (+2/+1) 3.98 eV and (+1/−1) 3.06 eV below HSE06's conduction-band bottom.", "At a charge of −1, it has 1 Li at 1.85 Å, 2 Ta at 2.09 to 2.35 Å and 1 O at 2.21 Å. At a charge of +1, it has 1 Li at 2.03 Å, 2 Ta at 2.05 to 2.24 Å and 1 O at 2.36 Å, and one O atom has moved 2.1 Å away from it. At a charge of +2, with one unpaired electron and 90% of the atoms' spin on two O, it has 1 Li at 1.93 Å and 2 Ta at 2.13 to 2.21 Å, and one O atom has moved 2.0 Å away from it. At a charge of +3, it has 1 Li at 1.98 Å and 2 Ta at 2.12 to 2.20 Å, and one O atom has moved 2.1 Å away from it.", "The defect's own relaxation in DD-RSH-CAM gained 0.13 eV at +3, 0.17 eV at +2, 0.06 eV at +1, 0.08 eV at 0 and 0.03 eV at −1.", "Each charge's spin was chosen at a k-point that splits degenerate levels, and in PBEsol unless another came close there, so a higher one may be the true one. Only its likeliest places were calculated, so a lower one may have been missed. At a charge of +1, +2 and +3 it has pushed one O so far that it may have taken that atom's site, and left that atom as the interstitial. The two may then cost less apart. Only the nearest neighbours are listed, so longer bonds may be left out.", "The charge +2 is stable by only 0.03 eV, which is within this method's error, so it may not be stable at all.", "The functionals r²SCAN, HSE06 and DD-RSH-CAM agree that this defect can turn positive (a donor level) or negative (an acceptor level), but not on its charges: in r²SCAN and DD-RSH-CAM it is stable at a charge of +3, +2, +1 and −1; in HSE06 at +3, +1 and −1. A level counts here however deep it is, and needn't dope the crystal. Further charges may be stable in HSE06. Of the levels that can be compared, (+3/+2) differs most: r²SCAN and DD-RSH-CAM put it 24% and 34% of the way up their gaps, and differ by 10% of the gap. These results aren't independent: each hybrid starts from r²SCAN's structures and spins and tries no other charge, and r²SCAN takes HSE06's band edges.", "The remaining notes are on the crystal's structure and ground state.", "Learned potentials relaxed some other structures of this formula and put them higher, and DFT didn't calculate them, so one may still be lower."]}, "run_times": {"this_property": ["Our DFT code, r²SCAN DFPT permittivity and Born charges with their ground state (10 atoms, 108 k-points, further k-points of its own for the field's response): 15 s on 4 vCPUs (AMD EPYC 7R43).", "Our DFT code, RPA@r²SCAN dielectric matrix at one q-point with its ground state (10 atoms, 4 k-points, 943 empty bands, 150 eV screening cutoff): 4 s on 16 vCPUs (AMD EPYC).", "Our DFT code, DD-RSH-CAM single point (10 atoms, 4×4×4 k-mesh): 23 s on 16 vCPUs (Intel Xeon).", "Our DFT code, DD-RSH-CAM's screened stand-in single point with band energies (10 atoms, 4×4×4 k-mesh, bands at 3 k-points): 14 s on 16 vCPUs (AMD EPYC).", "Our DFT code, r²SCAN single point (10 atoms, 108 k-points): 4 s on 4 vCPUs (Intel Xeon 6975P-C).", "Our DFT code, HSE06 single point with band energies (10 atoms, 4×4×4 k-mesh, bands at 3 k-points): 14 s on 16 vCPUs (Intel Xeon).", "Our DFT code, r²SCAN single point with band energies (10 atoms, 6×6×6 k-mesh, bands at 4 k-points): 6 s on 4 vCPUs (AMD EPYC 9R45).", "Our DFT code, r²SCAN DFPT Γ-point phonons, permittivity and Born charges with their ground state (10 atoms, 108 k-points, further k-points of its own for the field's response): 42 s on 4 vCPUs (Intel Xeon Platinum 8259CL).", "pydefect, finite-size charge corrections, 36 runs: 1 to 4 s each on 4 vCPUs (AMD EPYC), summing to 99 s.", "Its runs, timed or not, include those on the perfect crystal, and the semilocal search for the defect's structures."]}}